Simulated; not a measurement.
{"formula": "Cs(NH3)NH2", "space_group": "Pnma", "property": "dielectric response", "method": {"name": "r²SCAN perturbation theory, at 0 K", "program": "dft"}, "notes": ["Harmonic stretches of bonds to H lie several per cent above the real ones.", "Any group that turns in the real crystal, and would add to the static permittivity, is held here in one orientation.", "The indices and the reflectance, at normal incidence, hold well below the gap and above the vibrations, and the polarisability is by Clausius and Mossotti's relation. A single permittivity is a mean over directions, and the single index and the reflectance follow from the mean electronic permittivity. The principal indices are listed lowest first, and the birefringence is their spread.", "Tensors have x along a and y in the plane of a and b, and a Born tensor is that of the atom at its site's listed position, with a row for each direction of the field. An element's sites are numbered in the structure's order.", "The listed frequencies are harmonic, at Γ and transverse, with each degenerate set given once. Stability away from Γ wasn't calculated.", "The remaining notes are on the crystal's structure and ground state.", "The gap in r²SCAN is typically 20 to 30% too narrow, by our tests."], "caution": "The crystal's structure or ground state is in some doubt; see the notes after the results.", "values": {"static_permittivity": 7.1, "electronic_permittivity": 2.7, "ionic_permittivity": 4.4, "refractive_index": 1.64, "principal_refractive_indices": [1.606, 1.63, 1.695], "birefringence": 0.089, "reflectance_below_the_gap": 0.059, "electronic_polarisability_Å3_per_formula_unit": 8.19, "static_permittivity_tensor": [[5.55, 0, 0], [0, 9.74, 0], [0, 0, 6.03]], "electronic_permittivity_tensor": [[2.58, 0, 0], [0, 2.87, 0], [0, 0, 2.66]], "born_charges_e": [{"site": "Cs", "mean": 1.28, "tensor": [[1.31, 0, -0.08], [0, 1.12, 0], [-0.05, 0, 1.42]]}, {"site": "N1", "mean": -1.3, "tensor": [[-0.95, 0, 0.07], [0, -1.86, 0], [0.02, 0, -1.09]]}, {"site": "N2", "mean": -1.11, "tensor": [[-0.74, 0, 0.18], [0, -1.51, 0], [0.07, 0, -1.09]]}, {"site": "H1", "mean": 0.05, "tensor": [[0.17, 0, 0], [0, 0.29, 0], [-0.02, 0, -0.29]]}, {"site": "H2", "mean": 0.2, "tensor": [[0.09, 0, 0.17], [0, 0.21, 0], [0.05, 0, 0.31]]}, {"site": "H3", "mean": 0.02, "tensor": [[-0.37, 0, -0.04], [0, 0.25, 0], [0.01, 0, 0.18]]}, {"site": "H4", "mean": 0.43, "tensor": [[0.25, -0.24, 0.03], [-0.3, 0.75, -0.19], [0.06, -0.22, 0.28]]}], "infrared_active_frequencies_cm-1": [41, 68, 100, 102, 117, 136, 145, 173, 174, 174, 220, 227, 259, 419, 426, 453, 503, 513, 542, 738, 1216, 1222, 1549, 1556, 1659, 1703, 1727, 3116, 3118, 3157, 3365, 3366, 3451, 3451, 3508, 3509], "permittivity_that_each_adds": [0.01, 0.0, 1.01, 0.49, 0.49, 0.11, 0.33, 0.18, 0.11, 0.8, 0.09, 0.1, 0.34, 0.03, 0.06, 0.05, 0.0, 0.01, 0.06, 0.05, 0.02, 0.0, 0.0, 0.0, 0.0, 0.0, 0.0, 0.0, 0.0, 0.02, 0.0, 0.0, 0.0, 0.0, 0.0, 0.0], "other_optical_frequencies_cm-1": [35, 35, 36, 48, 49, 50, 68, 100, 100, 100, 104, 127, 141, 148, 174, 175, 176, 181, 184, 211, 233, 266, 304, 314, 414, 437, 441, 443, 455, 494, 504, 507, 508, 539, 725, 739, 756, 1217, 1222, 1549, 1556, 1659, 1697, 1697, 1705, 1723, 3110, 3119, 3157, 3158, 3158, 3365, 3365, 3451, 3452, 3508, 3510], "highest_polar_longitudinal_frequency_cm-1": 3510}, "structure": {"cell": {"a": 7.167, "b": 5.336, "c": 9.915}, "sites": [["Cs", "4c", 0.2205, 0.25, 0.071], ["N", "4c", 0.1426, 0.25, 0.376], ["N", "4c", 0.4945, 0.25, 0.7398], ["H", "4c", 0.1252, 0.25, 0.4784], ["H", "4c", 0.1362, 0.25, 0.756], ["H", "4c", 0.2849, 0.25, 0.3667], ["H", "8d", 0.0488, 0.5933, 0.2928]], "relaxed_in": "r²SCAN", "starting_structure": "a calculated one from the Materials Project"}, "ground_state": {"method": "r²SCAN", "program": "dft", "energy_above_hull_meV_per_atom": 0, "magnetic_order": "none"}, "notes_on_the_results": {"notes": ["Of the 4.40 that the ions add to the mean permittivity, 1.01 comes from the vibration at 100 cm⁻¹ (kinetic energy 70% N, 20% Cs and 10% H), 0.80 from that at 174 cm⁻¹ (90% N) and 0.49 from that at 102 cm⁻¹ (72% N, 16% Cs and 12% H). The polar vibrations' mean frequency, weighted by what each adds and taken over inverse squares, is 132 cm⁻¹.", "The lowest optical vibration's kinetic energy is 95% Cs, and the highest one's 93% H.", "The structure's symmetry forbids piezoelectricity.", "The remaining notes are on the crystal's structure and ground state.", "Learned potentials relaxed some other structures of this formula and put them higher, and DFT didn't calculate them, so one may still be lower."], "on_the_method": {"known_error": "In our tests against measurements, in r²SCAN, electronic permittivities of main-group and closed-shell compounds were typically 4% too high (65 crystals), and static ones under 20 were 4% off (85, mostly measured at room temperature), but no tested crystal was molecular or hydrogen-bonded."}}, "run_times": {"this_property": ["r²SCAN DFPT Γ-point phonons, permittivity and Born charges with their ground state (32 atoms, 36 k-points, further k-points of its own for the field's response): 45 s on 16 vCPUs (AMD EPYC)."]}}